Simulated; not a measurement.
{"formula": "Ba2InOsO6", "space_group": "Fm-3m", "property": "electronic permittivity and Born charges", "method": {"name": "HSE06 perturbation theory, with the ions held, on the structure from r²SCAN, in its magnetic order and averaged over that order's domains", "program": "dft", "known_error": "In our tests of HSE06 on 15 magnetic insulators, beside four in which it gave no value or didn't finish, the electronic permittivity was typically 6% from the measured one, and no crystal's mean error was much over 10%, except in two compounds of Eu, whose values were 20 and 51% too high, but no tested crystal had a moment on a 4d or 5d metal."}, "notes": ["The indices and the reflectance, at normal incidence, hold well below the gap and above the vibrations, and the polarisability is by Clausius and Mossotti's relation.", "Tensors have x along a and y in the plane of a and b, and a Born tensor is that of the atom at its site's listed position, with a row for each direction of the field.", "The structure's stability wasn't tested in HSE06.", "The values leave out spin–orbit coupling.", "The remaining notes are on the crystal's structure and ground state.", "The magnetic orders were compared without spin–orbit coupling, which is strong on Os, and can change which is lowest.", "r²SCAN can choose the wrong magnetic order, or give one to a crystal that really has none."], "caution": "Some of these results are doubtful; see the notes after them.", "structure": {"cell": {"a": 8.237}, "sites": [["Ba", "8c", 0.25, 0.25, 0.25], ["In", "4a", 0, 0, 0], ["Os", "4b", 0.5, 0.5, 0.5], ["O", "24e", 0.2608, 0, 0]], "relaxed_in": "r²SCAN", "starting_structure": "a calculated one from the Materials Cloud three-dimensional crystals database, as copied in the data set Massive Atomic Diversity"}, "values": {"electronic_permittivity": 4.8, "refractive_index": 2.19, "principal_refractive_indices": [2.192, 2.192, 2.192], "birefringence": 0.0, "reflectance_below_the_gap": 0.139, "electronic_polarisability_Å3_per_formula_unit": 18.6, "electronic_permittivity_tensor": [[4.8, 0, 0], [0, 4.8, 0], [0, 0, 4.8]], "born_charges_e": [{"site": "Ba", "mean": 2.77}, {"site": "In", "mean": 4.59}, {"site": "Os", "mean": 5.7}, {"site": "O", "mean": -2.64, "tensor": [[-4.37, 0, 0], [0, -1.77, 0], [0, 0, -1.77]]}]}, "ground_state": {"method": "r²SCAN", "program": "dft", "energy_above_hull_meV_per_atom": 0, "magnetic_order": "antiferromagnetic"}, "notes_on_the_results": {"notes": ["Where the gap without exact exchange is narrow or closed, as it is here, HSE06's electronic permittivity can be far off.", "The remaining notes are on the crystal's structure and ground state.", "Without a U, the gap in r²SCAN of a compound with moments on an open d shell can be several times too narrow."]}, "run_times": {"this_property": ["HSE06 single point (20 atoms, 36 k-points, spin-polarised): 45 s on 16 vCPUs (Intel Xeon).", "HSE06 DFPT permittivity and Born charges with their ground state (20 atoms, 36 k-points, further k-points of its own for the field's response, spin-polarised): 6.0 min on 32 vCPUs (Intel Xeon).", "Together these used 3.4 vCPU-hours."]}}